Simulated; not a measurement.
{"formula": "Ca3Pt", "space_group": "Pnma", "property": "orbital make-up of the electronic states", "method": {"name": "r²SCAN, with Löwdin's projections of the states", "program": "our DFT code", "known_error": "In our tests on 61 crystals, our DFT code and VASP agreed within 0.05 eV on a centre and 1 point on a share nine times in ten, but another choice of orbitals often changes a share by 10 to 60% of itself, and typically moves a centre by 0.1 eV, or by 0.3 for an early metal's d and 0.7 for a metal's p."}, "notes": ["Our DFT code projects the states on free atoms' orbitals, made orthogonal by Löwdin's method, and our own script averages over energy, so counts and shares are approximate.", "A shell's centre is the mean energy of the middle 80% of its filled states, over all its element's atoms, and its marks are the means around their 10% and 90% points. Its count includes its share of the bonds, so a formally empty shell has one too.", "Energies are from the Fermi level, and states are counted down to −12 eV. A shell may have gaps between its marks, so its centre is a mean and needn't be a level. Weight in a distant band can pull a mark far out, and the centre too.", "Densities of states are of both spins, and are converged to about 5%, except beside narrow peaks and in dips. Those at the Fermi level are averaged over about 0.1 eV, so beside a steep edge they take in its tail.", "The rest of the states lies in shells that aren't named, such as most elements' outer s, or in no orbital, as between the atoms. Most metals' empty p shells aren't projected on, so their neighbours' counts and shares take in part of that weight.", "The empty d shell of Ca is projected on for the shares, and not for the counts.", "The d shell of Ca is wide enough to take in part of the neighbours' states, so its weight at the Fermi level can be too high.", "These states are calculated without spin–orbit coupling, which would split Pt 5d."], "values": {"filled_shells": {"Pt 5d": {"electrons_per_atom": 9.5, "centre_eV": -3.06, "lower_mark_eV": -3.3, "upper_mark_eV": -2.9}}, "states_at_the_fermi_level_per_eV_per_atom": 0.56, "mean_states_per_eV_per_atom_in_ranges_from_the_fermi_level": {"−1.5 to 0 eV": 0.45, "−0.3 to 0 eV": 0.66, "0 to 0.3 eV": 0.55, "0 to 1.5 eV": 0.97}, "shares_at_the_fermi_level_percent": {"Ca 3d": 58, "Pt 5d": 5, "the rest": 38}, "states_at_the_fermi_level_per_eV_per_atom_of_its_element": {"Ca 3d": 0.43, "Pt 5d": 0.1}}, "structure": {"cell": {"a": 7.723, "b": 9.502, "c": 6.616}, "sites": [["Ca", "4c", 0.0421, 0.25, 0.1448], ["Ca", "8d", 0.1673, 0.0666, 0.6639], ["Pt", "4c", 0.3745, 0.25, 0.9567]], "relaxed_in": "r²SCAN", "starting_structure": "a calculated one from the Alexandria database"}, "ground_state": {"method": "r²SCAN", "program": "our DFT code", "energy_above_hull_meV_per_atom": 5, "magnetic_order": "none"}, "notes_on_the_results": {"notes": ["Within 1.5 eV of the Fermi level the density of states, per eV and atom and averaged over about 0.1 eV, is highest (1.28) at +1.00 eV. Within 1.5 eV of the Fermi level it is lowest (0.33) at −0.60 eV."]}, "run_times": {"this_property": ["Our DFT code, r²SCAN single point with density of states, 2 runs (16 atoms, 120 k-points, 630-point k-mesh for the density of states): 33 to 45 s each on 16 vCPUs (AMD EPYC).", "Of these, the runs added for the analysis of the shells (methods run: r²SCAN) used 8.8 vCPU-minutes.", "Of these, the runs added for the analysis of the Fermi level (methods run: r²SCAN) used 12 vCPU-minutes.", "A calculation may also rest on runs that weren't added for it."]}}